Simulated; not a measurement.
{"formula": "KTcO4", "space_group": "I4_1/a", "property": "relaxed structure and formation energy", "method": {"name": "r²SCAN", "program": "dft", "known_error": "On oxides and halides in our tests, it missed measured formation enthalpies by 0.07 eV per atom and volumes by 1% on average. Its competing phases and elements may have used one too. Put on one zero, their energies agreed within 0.13 meV per atom in nine of ten, but about one magnetic run in fifty ended in another state."}, "notes": ["A learned potential took the relaxation's first steps, and DFT finished it. No distortion of lower symmetry was looked for, except any that an order of spins or orbitals brings, so the crystal may be unstable against one.", "The hull is built from a list of measured and predicted phases of these elements, in the same method. Most of those were relaxed by a learned potential and then loosely by DFT, which in a few left the potential's cell as it was.", "In our tests the cohesive energies of 22 transition metals missed by 0.4 eV per atom on average, and a compound carries its elements' errors in proportion.", "The density takes Tc's mass number as 98.", "The formation energy is relative to bcc K, hcp Tc and O₂ molecules.", "Technetium has no stable isotope, so this crystal is radioactive.", "The gap in r²SCAN is typically 20 to 30% too narrow, by our tests."], "caution": "Some of these results are doubtful; see the notes after them.", "structure": {"origin_choice": 2, "cell": {"a": 5.657, "c": 12.62}, "sites": [["K", "4a", 0, 0.25, 0.125], ["Tc", "4b", 0, 0.25, 0.625], ["O", "16f", 0.1198, 0.0314, 0.7024]], "relaxed_in": "r²SCAN", "before_relaxation": {"source": "a calculated one from the Materials Project", "space_group": "I4_1/a", "origin_choice": 2, "cell": {"a": 5.635, "c": 12.609}, "sites": [["K", "4a", 0, 0.25, 0.125], ["Tc", "4b", 0, 0.25, 0.625], ["O", "16f", 0.1182, 0.03, 0.7022]]}}, "values": {"formation_energy_eV_per_atom": -1.85, "energy_above_hull_meV_per_atom": 0, "cohesive_energy_eV_per_atom": 4.93, "band_gap_eV": 3.73, "gap_is_direct": true, "least_direct_gap_eV": 3.73, "density_g_per_cm3": 3.31, "volume_Å3_per_atom": 16.83, "magnetic_order": "none", "dimensions_of_bonding": 3, "is_polar": false, "nearest_neighbours_Å": {"Tc–O": 1.72, "K–O": 2.78}, "neighbours": {"K": "8 O (4 at 2.78 and 4 at 2.85 Å) [KO₈ triangular dodecahedron]", "Tc": "4 O at 1.72 Å [TcO₄ tetrahedron]", "O": "1 Tc at 1.72 Å and 2 K at 2.78 and 2.85 Å"}, "lowest_mixture_of_other_formulas": [{"formula": "K3Tc2O8", "space_group": "R-3m", "share_of_atoms": 0.722, "formation_energy_eV_per_atom": -1.864, "structure_is_by_analogy": true}, {"formula": "Tc2O7", "space_group": "Pbca", "share_of_atoms": 0.25, "formation_energy_eV_per_atom": -1.381, "structure_is_from": "the Materials Project"}, {"formula": "O2", "space_group": "C2/m", "share_of_atoms": 0.028, "formation_energy_eV_per_atom": -0.028, "structure_is_from": "the Materials Project"}], "energy_above_that_mixture_meV_per_atom": -157}, "measured": ["The measured enthalpy of formation is −1.766 eV per atom, at 298 K, from the enthalpy of solution, taken here to be of the form with space group I4_1/a (assessed by Rard, UCRL-53440, 1983).", "The measured heat capacity is 20.55 J/(K·mol of atoms), at 298 K, by calorimetry (quoted by Rard, UCRL-53440, 1983).", "The measured standard entropy is 27.46 J/(K·mol of atoms), at 298 K, from the measured heat capacity (assessed by Rard, UCRL-53440, 1983).", "A measured enthalpy of formation is usually for about 298 K, and from the elements in their standard states. It includes zero-point motion and the heat that the compound and its elements take up from 0 K, which a calculated formation energy leaves out.", "Measured: formation enthalpy -1035.1 kJ/mol (298 K).", "Measured: formation enthalpy -1022 kJ/mol (assessed cycle from measured solution and combustion enthalpies).", "Measured: volume 16.99 Å³/atom (diffraction)."], "notes_on_the_results": {"notes": ["Learned potentials relaxed some other structures of this formula and put them higher, and DFT didn't calculate them, so one may still be lower. The nearest is in space group Pnma, and is estimated to lie about 25 meV per atom higher.", "The relaxed crystal is itself among the listed phases, one from the Materials Project, and the Materials Project or the COD lists a sample in its space group.", "No moments survive from a start with parallel spins.", "The band gap is direct, at Γ."]}, "run_times": {"relaxation_and_ground_state": ["r²SCAN single point, 2 runs (12 atoms): 11 s (4×4×4 k-mesh, spin-polarised) and 11 s (200 k-points) on 4 vCPUs (AMD EPYC).", "r²SCAN relaxation (12 atoms, 4×4×4 k-mesh, 7 steps): 13 s on 4 vCPUs (AMD EPYC).", "r²SCAN single point with band energies, 2 runs (12 atoms, 4×4×4 k-mesh): 7 s (bands at 3 k-points) and 12 s (bands at 44 k-points) on 4 vCPUs (AMD EPYC).", "Together these used 3.6 vCPU-minutes."]}}